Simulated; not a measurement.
{"formula": "Mg2FeNbO6", "space_group": "R3", "property": "electronic permittivity and Born charges", "method": {"name": "HSE06 perturbation theory, with the ions held, on the structure from r²SCAN+U (U = 2.5 eV on Fe), in its magnetic order", "program": "dft", "known_error": "In our tests of HSE06 on 15 magnetic insulators, beside four in which it gave no value or didn't finish, the electronic permittivity was typically 6% from the measured one, and no crystal's mean error was much over 10%, except in two compounds of Eu, whose values were 20 and 51% too high."}, "notes": ["The indices and the reflectance, at normal incidence, hold well below the gap and above the vibrations, and the polarisability is by Clausius and Mossotti's relation. A single permittivity is a mean over directions, and the single index and the reflectance follow from the mean electronic permittivity. The principal indices are listed lowest first, and the birefringence is their spread.", "Tensors have x along a and y in the plane of a and b, and a Born tensor is that of the atom at its site's listed position, with a row for each direction of the field. An element's sites are numbered in the structure's order.", "The structure's stability wasn't tested in HSE06.", "The remaining notes are on the crystal's structure and ground state.", "In our tests on oxides, the gap in r²SCAN with a U missed measured ones by 0.5 eV on average, and was about as often too wide as too narrow.", "r²SCAN+U can choose the wrong magnetic order, or give one to a crystal that really has none."], "caution": "Some of these results are doubtful; see the notes after them.", "structure": {"cell": {"a": 5.14, "c": 13.893}, "sites": [["Mg", "3a", 0, 0, 0], ["Mg", "3a", 0, 0, 0.4965], ["Fe", "3a", 0, 0, 0.7126], ["Nb", "3a", 0, 0, 0.2086], ["O", "9b", 0.0366, 0.3481, 0.2705], ["O", "9b", 0.0411, 0.6827, 0.7724]], "relaxed_in": "r²SCAN+U (U = 2.5 eV on Fe)", "starting_structure": "a calculated one from the Alexandria database"}, "values": {"electronic_permittivity": 4.44, "refractive_index": 2.11, "principal_refractive_indices": [2.07, 2.126, 2.126], "birefringence": 0.056, "reflectance_below_the_gap": 0.127, "electronic_polarisability_Å3_per_formula_unit": 13.5, "electronic_permittivity_tensor": [[4.52, 0, 0], [0, 4.52, 0], [0, 0, 4.29]], "born_charges_e": [{"site": "Mg1", "mean": 2.17, "tensor": [[2.13, 0.38, 0], [-0.38, 2.13, 0], [0, 0, 2.25]]}, {"site": "Mg2", "mean": 2.09, "tensor": [[2.26, -0.27, 0], [0.27, 2.26, 0], [0, 0, 1.73]]}, {"site": "Fe", "mean": 4.04, "tensor": [[4.1, -0.78, 0], [0.78, 4.1, 0], [0, 0, 3.91]]}, {"site": "Nb", "mean": 6.48, "tensor": [[6.68, 0.94, 0], [-0.94, 6.68, 0], [0, 0, 6.06]]}, {"site": "O1", "mean": -2.48, "tensor": [[-1.8, 0.4, 0.32], [0.51, -3.37, -1.08], [0.45, -1.19, -2.26]]}, {"site": "O2", "mean": -2.45, "tensor": [[-2.89, 0.44, -1.01], [0.52, -2.07, 0.57], [-0.87, 0.51, -2.39]]}]}, "ground_state": {"method": "r²SCAN+U", "program": "dft", "energy_above_hull_meV_per_atom": 33, "magnetic_order": "antiferromagnetic"}, "notes_on_the_results": {"notes": ["Those differ slightly, which adds to the error of any difference between the runs, and can by itself fail a check.", "The field's k-mesh was a little too coarse. So HSE06's response is corrected by half of the change that PBEsol+U shows from that mesh to a converged one, since HSE06's electronic permittivity changed by about that share in our tests. Uncorrected, the mean electronic permittivity is 4.37."]}, "run_times": {"this_property": ["HSE06 single point (20 atoms, 16 k-points, spin-polarised): 19 s on 16 vCPUs (AMD EPYC).", "HSE06 DFPT permittivity and Born charges with their ground state (20 atoms, 16 k-points, spin-polarised): 13 min on 16 vCPUs (AMD EPYC).", "PBEsol+U single point (20 atoms, 49 k-points, spin-polarised): 12 s on 4 vCPUs (AMD EPYC).", "PBEsol+U single point (20 atoms, 242 k-points, spin-polarised): 13 s on 16 vCPUs (AMD EPYC).", "PBEsol+U single point with band energies, 3 runs (20 atoms, 242 k-points, spin-polarised): from 12 s (bands at 15 k-points) to 18 s (bands at 52 k-points) on 16 vCPUs (AMD EPYC), summing to 46 s.", "PBEsol+U DFPT permittivity and Born charges with their ground state (20 atoms, 16 k-points, spin-polarised): 43 s on 16 vCPUs (AMD EPYC).", "PBEsol+U DFPT permittivity and Born charges with their ground state (20 atoms, 81 k-points, further k-points of its own for the field's response, spin-polarised): 31 s on 16 vCPUs (AMD EPYC).", "Together these used 4.2 vCPU-hours."]}}